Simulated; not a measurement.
{"property": "core-level binding energies and their shifts (XPS)", "surface": "diamond(111), with one H on each top C atom", "species": "What this step leaves on the surface.", "step": "Ligand exchange on a hydrogen-ended face, on diamond(111), with one H on each top C atom: SiMe₃(NMe₂) binds at C–H and loses NMe₂ as HNMe₂", "equation": "C–H* + SiMe₃(NMe₂) → C–SiMe₃* + HNMe₂", "notation": "A star marks what is bound to the surface. Me is methyl and NMe₂ is dimethylamido.", "molecules": ["SiMe₃(NMe₂), (dimethylamino)trimethylsilane (DMATMS)", "HNMe₂, dimethylamine"], "structure_from": "r²SCAN+rVV10 in our DFT code relaxed it, after a search with a learned potential. In that functional the step's energy is +1.47 eV, where a negative one is downhill. That doesn't show that the step occurs, and the product may have lower forms.", "series": ["Core levels after a step on several surfaces: SiMe₃(NMe₂) binds at X–H and loses NMe₂ as HNMe₂, changing the surface"], "slab": "The slab was cut from the bulk crystal, with 3 bilayers and an H-capped back. The lowest bilayer and its H are held. Here its cell has 99 C, 40 H and Si in all, on 0.88 nm², which makes 1.14 of the added species per nm².", "definition": "A binding energy is the energy that takes one electron out of that atom's core shell, with the other electrons relaxed and the nuclei held, as in the main line of an X-ray photoelectron spectrum (XPS). It counts from the clean face's vacuum level, with the substrate's own lines held where they are on the clean face, as spectra are aligned in practice. A measured spectrum counts from the sample's Fermi level, and so lies several eV lower, so it's the distances between the lines here, the substrate's included, that compare with one. A shift is this line less the other, so that a positive one is a higher binding energy. Its initial-state part is the change in the depth of the shell's Kohn–Sham level without a hole, and its final-state part is the rest, which is negative where the hole is better screened. Satellites, multiplets and vibrations are left out.", "method": "Plane-wave PAW DFT in VASP 6.6.1, in r²SCAN, HSE06 and PBEsol, all on that one structure, with a cutoff of 450 eV, real-space projectors, Gaussian smearing of 0.05 eV, a shifted 2×2 mesh, and the Coulomb kernel cut off across the vacuum. The PAW files are C, H and Si_GW. Each energy is the difference of two self-consistent total energies, with and without the hole (ΔSCF). The hole is spherical and has no spin, and the rest of the core is frozen. The runs have no spin. The electron leaves the slab. Our own classical correction turns the thin slab, with a hole in every cell, into a thick solid with one hole. It treats the hole as a charge in a layered dielectric (after Komsa and Pasquarello, Phys. Rev. Lett. 110, 095505, 2013), whose permittivity is the slab's own answer to a field in r²SCAN. With a hole the bands' fillings are held, with few or no empty bands, so VASP's warnings of too few bands and of their order are expected. The energy is minimised until a step gains under 3 meV, or for at most 16 steps (twice, if those still gain over 30), in PBEsol from the ground state's orbitals, and then in each other functional from the last one's. That aims at the state which grows out of the ground state, though where the hole pulls an empty level down, electrons can drift into it. HSE06 took one point of that mesh, plus r²SCAN's change from there to the whole mesh. Charges are Bader's, from critic2, and count the hole's own. They're only a rough guide to a shift, since a hole makes its atom's basin swell, and the border between two atoms of one element moves easily. So a species' gain of Bader electrons overstates what the hole draws from the slab, most of all where its atom is bonded to the surface. A bond here is a distance within about 0.4 Å of the sum of two covalent radii. For H that is 0.3 Å, so a line's fragment may be named without an H that bridges to the surface.", "scale": "The calculation gives only differences, so each functional is made to match one measured line of each element, which no shift depends on: Si 2p3/2 at 107.1 eV in SiH4 gas (our estimate from the 107.3 eV that Ozaki et al., 2016 give for Si 2p, which we take for the doublet's centre); C 1s at 290.84 eV in CH4 gas (as given by Wang and Chong, 2025).", "known_errors": "Our lab check was on bare and ended faces of Si, Ge, diamond and SiC, small organic molecules on Si and Ge, and bare III–V faces. r²SCAN missed 31 measured shifts between two lines of one element in one sample by 0.12 eV on average, or 25% of their mean size (HSE06 by 0.12 eV and PBEsol by 0.14 eV), and by 0.6 at most, and had the right sign in 24 of the 25 of 0.2 eV or more. It missed 6 distances between lines of unlike elements by 0.17 eV on average, or 0.06% (HSE06 by 0.16 eV and PBEsol by 0.24 eV), and by 0.3 at most. In a change of those from one species or surface to another it missed by 0.23 eV, or 25% of the changes' mean size. That met our own marks. It had no case like this one, with such a species on this sort of substrate, so these values' errors may be larger. On the molecules by which we chose the PAW files, r²SCAN's shifts differed on average from those of all-electron PySCF, whose whole core relaxes, by 0.18 eV for Si (7%; 6 molecules; 0.11 eV in the final-state part alone) and 0.05 eV for C (1%; 10 molecules; 0.03 eV in the final-state part alone). In tests on a few insulators and semiconductors, a line moved by 0.03 eV on average and 0.16 at most with the holes twice as far apart, at the same coverage (21 holes, in PBEsol); by 0.03 eV on average and 0.10 at most with a thicker slab (9 holes, in PBEsol); by 0.01 eV on average and 0.08 at most with a finer k-mesh (15 holes, in PBEsol); by 0.03 eV on average and 0.13 at most with a cutoff of 600 eV and exact projectors (9 holes, in r²SCAN). No shift of a surface species from a free molecule was checked against measurements, and such a one also has the error of the face's vacuum level. The lines are for this coverage, and include the field of the species in the other cells. In three PBEsol tests outside metals, a quarter of the coverage moved a line by 0.14 to 0.37 eV, or 14 to 27% of the species' change to the vacuum level. A line also depends on its structure: bonds 0.02 Å shorter moved one molecule's Hf 4f by 0.22 eV.", "substrate": {"about": "Its own lines are of a hole on one atom near the clean slab's middle, which is only 2 Å under its outermost atoms, moved by their initial-state shifts to the mean of that element's atoms there.", "binding_energy_eV": {"C 1s": {"r²SCAN": 288.2, "HSE06": 288.22, "PBEsol": 288.37}}, "electronic_permittivity_in_the_slab's_middle_in_r²SCAN": 6.3, "change_of_the_vacuum_level_from_the_clean_face's_in_r²SCAN_eV": 0.0}, "lines": [{"line": "Si 2p3/2", "atom": "Si1", "which_is": "Si in C3H9Si, bonded to 3 C, and to C of the surface", "atoms_like_it_with_itself": 1, "bond_lengths_ang": {"C": [1.9, 1.9, 1.9], "surface C": [2.06]}, "height_over_the_clean_face's_outermost_heavy_atom_ang": 2.2, "binding_energy_eV": {"r²SCAN": 104.48, "HSE06": 104.5, "PBEsol": 104.54}, "shifts": [{"from": "free SiMe3(NMe2)'s Si bonded to N and 3 C", "eV": {"r²SCAN": -1.38, "HSE06": -1.37, "PBEsol": -1.32}, "initial-state_part_in_r²SCAN_eV": 0.26, "final-state_part_in_r²SCAN_eV": -1.64}], "in_r²SCAN": {"bader_charge_without_and_with_the_hole_e": [2.63, 1.39], "species'_gain_of_bader_electrons_with_the_hole": 0.77, "correction_for_the_hole's_images_already_included_eV": 3.16}}, {"line": "C 1s", "atom": "C2", "which_is": "C in C3H9Si, bonded to 3 H and Si", "atoms_like_it_with_itself": 3, "bond_lengths_ang": {"H": [1.09, 1.09, 1.1], "Si": [1.9]}, "height_over_the_clean_face's_outermost_heavy_atom_ang": 3.1, "binding_energy_eV": {"r²SCAN": 288.35, "HSE06": 288.36, "PBEsol": 288.41}, "shifts": [{"from": "the substrate's own line", "eV": {"r²SCAN": 0.15, "HSE06": 0.13, "PBEsol": 0.04}, "initial-state_part_in_r²SCAN_eV": -0.66, "final-state_part_in_r²SCAN_eV": 0.81}, {"from": "free SiMe3(NMe2)'s C bonded to 3 H and Si", "eV": {"r²SCAN": -1.33, "HSE06": -1.34, "PBEsol": -1.33}, "initial-state_part_in_r²SCAN_eV": 0.12, "final-state_part_in_r²SCAN_eV": -1.45}], "in_r²SCAN": {"bader_charge_without_and_with_the_hole_e": [-0.7, -1.39], "species'_gain_of_bader_electrons_with_the_hole": 0.2, "correction_for_the_hole's_images_already_included_eV": 3.29}}, {"line": "C 1s", "atom": "C3", "which_is": "surface C bonded to 3 C, and to Si of the species", "atoms_like_it_with_itself": 1, "bond_lengths_ang": {"C": [1.56, 1.56, 1.56], "species Si": [2.06]}, "height_over_the_clean_face's_outermost_heavy_atom_ang": 0.1, "binding_energy_eV": {"r²SCAN": 288.11, "HSE06": 288.18, "PBEsol": 288.31}, "shifts": [{"from": "the substrate's own line", "eV": {"r²SCAN": -0.09, "HSE06": -0.04, "PBEsol": -0.07}, "initial-state_part_in_r²SCAN_eV": 0.15, "final-state_part_in_r²SCAN_eV": -0.24}], "in_r²SCAN": {"bader_charge_without_and_with_the_hole_e": [-0.6, -1.22], "correction_for_the_hole's_images_already_included_eV": 2.84}}], "agreement_of_the_functionals": {"shifts_whose_sign_they_agree_on": 2, "shifts_whose_sign_they_disagree_on": 0, "other_shifts_within_0.1_eV_of_zero_in_one_or_more": 2, "their_mean_span": "0.06 eV, or 8% of the shifts' mean size"}, "clean_face's_top_atoms'_binding_energies_in_r²SCAN_eV": ["C bonded to H and 3 C, 0.0 Å deep: 288.34", "C bonded to 4 C, 0.5 Å deep: 288.39"], "structure": {"about": "In Å, with z along the outward normal. The atoms with lines are numbered, and the rest of the species and the slab's nearest atoms follow.", "cell_ang": [[10.062, 0.0, 0.0], [-5.031, 8.714, 0.0], [0.0, 0.0, 20.0]], "atoms": ["Si1 0.00 0.00 0.00", "C2 -0.94 1.38 0.89", "C3 0.00 0.00 -2.06", "H -2.00 1.45 0.66", "H -0.86 1.13 1.96", "H -0.50 2.37 0.76", "C -0.73 -1.51 0.89", "H -0.55 -1.32 1.95", "H -0.26 -2.46 0.65", "H -1.81 -1.62 0.76", "C 1.67 0.12 0.89", "H 2.31 -0.75 0.75", "H 1.42 0.17 1.96", "H 2.25 1.02 0.66", "C 0.00 -1.45 -2.63", "C -1.26 0.73 -2.63", "C 1.25 0.73 -2.63", "H 2.58 -0.01 -1.10", "H -1.30 -2.23 -1.10", "H -1.28 2.24 -1.10", "H 1.26 2.22 -1.07", "H -2.56 -0.01 -1.07", "H 1.29 -2.21 -1.07", "C 2.53 0.00 -2.19", "C 1.26 2.19 -2.17", "C -1.27 -2.19 -2.19", "C -2.52 0.00 -2.17", "C 1.26 -2.18 -2.17", "C -1.27 2.19 -2.19", "C 1.25 0.72 -4.19", "C 0.00 -1.44 -4.19", "C -1.25 0.72 -4.19", "H -0.01 -4.36 -1.08", "H 3.77 2.18 -1.08", "H -3.77 2.18 -1.08", "H 3.77 -2.18 -1.07", "H 0.00 4.36 -1.07", "H -3.77 -2.18 -1.07"]}, "run_times": ["the ground state of a slab in VASP, in PBEsol and then r²SCAN, with its answer to a field (140 atoms): 300 s on 16 vCPUs (AMD EPYC).", "the ground state of a slab in VASP, in PBEsol and then r²SCAN and then HSE06 (140 atoms): 573 s on 16 vCPUs (Intel Xeon).", "a core hole of a slab in VASP, in PBEsol and then r²SCAN, 3 runs (140 atoms): 207 to 335 s each on 16 vCPUs (AMD EPYC, Intel Xeon).", "a core hole of a slab in VASP, in PBEsol and then r²SCAN and then HSE06, 3 runs (140 atoms): 451 to 536 s each on 16 vCPUs (AMD EPYC, Intel Xeon)."]}